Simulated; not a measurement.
{"formula": "Ba(SCN)Cl·H2O", "space_group": "Pnma", "property": "effective masses", "method": {"name": "r²SCAN+rVV10 without spin–orbit coupling or phonons, as the bare bands' conductivity masses, averaged over each edge's carriers at 300 K", "program": "The DFT code and BoltzTraP2 26.3.1", "known_error": "We have no test on bands as narrow as its holes', whose masses depend strongly on the functional, and whose real carriers often hop as small polarons, while in our tests the electrons' masses of 12 semiconductors were 8% off HSE06's."}, "notes": ["The layers lie in the ab plane.", "A carrier's mass is the harmonic mean over directions.", "The distance to the next band is the least at one k-point, among the states within 0.1 eV of the edge.", "Coordinates of k are in the reciprocal axes of the conventional cell.", "The remaining notes are on the crystal's structure and ground state.", "The gap in r²SCAN+rVV10 is typically 20 to 30% too narrow, by our tests."], "structure": {"cell": {"a": 5.849, "b": 4.732, "c": 19.899}, "sites": [["Ba", "4c", 0.2392, 0.25, 0.0834], ["C", "4c", 0.1847, 0.25, 0.8528], ["O", "4c", 0.1654, 0.25, 0.2174], ["N", "4c", -0.0083, 0.25, 0.869], ["H", "8d", 0.1122, 0.0882, 0.2431], ["S", "4c", 0.4529, 0.25, 0.8298], ["Cl", "4c", 0.2389, 0.25, 0.4774]], "relaxed_in": "r²SCAN+rVV10", "starting_structure": "a calculated one from the Materials Project"}, "values": {"electron_mass_mₑ": 2.3, "electron_masses_by_direction_mₑ": {"along a": 1.6, "along b": 2.0, "along c": 5.1}, "electron_mass_within_layers_mₑ": 1.8, "electron_density_of_states_mass_mₑ": 3.9, "effective_density_of_conduction_states_at_300_K_per_cm3": 1.9e+20, "conduction_bottom_at": "near k = (0, 0.2, 0)", "distance_to_the_next_conduction_band_eV": 0.0, "hole_mass_mₑ": 10, "hole_masses_by_direction_mₑ": {"along a": 4.5, "along b": 26, "along c": 38}, "hole_mass_within_layers_mₑ": 7.7, "hole_density_of_states_mass_mₑ": 20, "effective_density_of_valence_states_at_300_K_per_cm3": 2.2e+21, "valence_top_at": "zone-boundary point k = (0.5, 0.5, 0)", "distance_to_the_next_valence_band_eV": 0.0}, "ground_state": {"method": "r²SCAN+rVV10", "program": "dft", "energy_above_hull_meV_per_atom": 105, "magnetic_order": "none"}, "notes_on_the_results": {"notes": ["Four bands meet at the valence top."]}, "run_times": {"this_property": ["r²SCAN+rVV10 single point with band energies, 6 runs (32 atoms, 16 k-points): from 14 s (bands at 32 k-points) to 52 s (bands at 320 k-points) on 16 vCPUs (AMD EPYC), summing to 2.9 min.", "r²SCAN+rVV10 single point with band energies (32 atoms, 16 k-points, bands at 2 k-points): 17 s on 4 vCPUs (AMD EPYC).", "BoltzTraP2, band interpolation and Boltzmann transport (32 atoms, 16 bands, 400 irreducible k-points): 18 s on 4 vCPUs (AMD EPYC).", "Together these used 49 vCPU-minutes."]}}